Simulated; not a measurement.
{"formula": "Pd6CuAg2", "space_group": "C2/m", "property": "orbital make-up of the electronic states", "method": {"name": "r²SCAN, with Löwdin's projections of the states", "program": "our DFT code", "known_error": "In our tests on 61 crystals, our DFT code and VASP agreed within 0.05 eV on a centre and 1 point on a share nine times in ten, but another choice of orbitals often changes a share by 10 to 60% of itself, and typically moves a centre by 0.1 eV, or by 0.3 for an early metal's d and 0.7 for a metal's p."}, "notes": ["Our DFT code projects the states on free atoms' orbitals, made orthogonal by Löwdin's method, and our own script averages over energy, so counts and shares are approximate.", "A shell's centre is the mean energy of the middle 80% of its filled states, over all its element's atoms, and its marks are the means around their 10% and 90% points. Its count includes its share of the bonds, so a formally empty shell has one too.", "Energies are from the Fermi level, and states are counted down to −12 eV. A shell may have gaps between its marks, so its centre is a mean and needn't be a level. Weight in a distant band can pull a mark far out, and the centre too.", "Densities of states are of both spins, and are converged to about 5%, except beside narrow peaks and in dips. Those at the Fermi level are averaged over about 0.1 eV, so beside a steep edge they take in its tail.", "The rest of the states lies in shells that aren't named, such as most elements' outer s, or in no orbital, as between the atoms. Most metals' empty p shells aren't projected on, so their neighbours' counts and shares take in part of that weight."], "values": {"filled_shells": {"Pd 4d": {"electrons_per_atom": 9.4, "centre_eV": -2.31, "lower_mark_eV": -4.5, "upper_mark_eV": -0.5}, "Cu 3d": {"electrons_per_atom": 9.8, "centre_eV": -1.83, "lower_mark_eV": -3.5, "upper_mark_eV": -0.6}, "Ag 4d": {"electrons_per_atom": 9.8, "centre_eV": -4.24, "lower_mark_eV": -5.4, "upper_mark_eV": -2.1}}, "states_at_the_fermi_level_per_eV_per_atom": 0.96, "mean_states_per_eV_per_atom_in_ranges_from_the_fermi_level": {"−1.5 to 0 eV": 1.84, "−0.3 to 0 eV": 1.5, "0 to 0.3 eV": 0.6, "0 to 1.5 eV": 0.32}, "shares_at_the_fermi_level_percent": {"Pd 4d": 87, "Cu 3d": 3, "Ag 4d": 2, "the rest": 8}, "states_at_the_fermi_level_per_eV_per_atom_of_its_element": {"Pd 4d": 1.25, "Cu 3d": 0.26, "Ag 4d": 0.087}}, "structure": {"cell": {"a": 8.831, "b": 3.901, "c": 8.359, "beta": 109.62}, "sites": [["Pd", "4i", 0.0081, 0, 0.6798], ["Pd", "4i", 0.326, 0, 0.1059], ["Pd", "4i", 0.3455, 0, 0.789], ["Cu", "2a", 0, 0, 0], ["Ag", "4i", 0.3321, 0, 0.4436]], "relaxed_in": "r²SCAN", "starting_structure": "a calculated one from the Alexandria database"}, "ground_state": {"method": "r²SCAN", "program": "our DFT code", "energy_above_hull_meV_per_atom": 16, "magnetic_order": "none"}, "notes_on_the_results": {"notes": ["Within 1.5 eV of the Fermi level the density of states, per eV and atom and averaged over about 0.1 eV, is highest (2.10) at −1.05 eV. Within 1.5 eV of the Fermi level it is lowest (0.23) at +0.90 eV."]}, "run_times": {"this_property": ["Our DFT code, r²SCAN single point with density of states (9 atoms, 10×10×10 k-mesh, 19×19×19 k-mesh for the density of states): 1.7 min on 16 vCPUs (AMD EPYC)."]}}